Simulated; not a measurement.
{"formula": "AgPtSbS3", "space_group": "P2_12_12_1", "property": "spin–orbit splittings at the band edges", "method": {"name": "r²SCAN with spin–orbit coupling", "program": "dft", "known_error": "In our tests on 11 semiconductors with no atom heavier than tellurium, r²SCAN's split-off energies were typically 5% under the measured ones (in Carrier and Wei, arXiv:cond-mat/0403409), while its gaps are usually too narrow, and its spin splittings have had only one test against measurement (Sakano et al., arXiv:1205.3005)."}, "notes": ["The bands, and so the gap, were made self-consistent with spin–orbit coupling, with no atom moved.", "Coordinates of k are in the reciprocal axes of the conventional cell.", "The remaining notes are on the crystal's structure and ground state.", "r²SCAN puts Cu's and Ag's filled d levels too high, so such a compound's gap is typically 0.6 to 1.1 eV too narrow, and can close."], "values": {"r²SCAN_gap_without_the_coupling_eV": 1.02, "r²SCAN_gap_with_the_coupling_eV": 0.99, "valence_top_at": "near k = (0.17, 0, 0)", "conduction_bottom_at": "near k = (0.29, 0, 0)", "valence_spin_splitting_meV": 41, "conduction_spin_splitting_meV": 6}, "structure": {"cell": {"a": 4.981, "b": 7.974, "c": 13.406}, "sites": [["Ag", "4a", 0.0443, 0.1394, 0.4407], ["Pt", "4a", 0.0153, 0.6112, 0.7458], ["Sb", "4a", 0.0199, 0.1511, 0.1297], ["S", "4a", 0.1854, 0.126, 0.9127], ["S", "4a", 0.2239, 0.356, 0.7121], ["S", "4a", 0.2159, 0.5941, 0.9019]], "relaxed_in": "r²SCAN", "starting_structure": "a calculated one from the Open Quantum Materials Database"}, "ground_state": {"method": "r²SCAN", "program": "dft", "energy_above_hull_meV_per_atom": 11, "magnetic_order": "none"}, "notes_on_the_results": {"notes": ["Without the coupling, neither edge is a threefold level that lies clear of the other bands, so no split-off energy is given.", "Spins at the valence edge: the band's two branches lie 41 meV apart, with their spins along [1 0 0]. The edge is a valley away from the k-points at which time reversal makes them meet, so it has no linear coefficient. Of such points the band comes nearest to the edge at Γ, 47 meV lower, near which its branches part by 2αk, with α of 0.37 eV Å along [1 0 0], 0.09 along [0 0 1], and next to nothing at right angles to both.", "Spins at the conduction edge: the band's two branches lie 6.5 meV apart. The edge is a valley away from the k-points at which time reversal makes them meet, so it has no linear coefficient."]}, "run_times": {"this_property": ["r²SCAN+SOC single point with band energies (24 atoms, 24 k-points, with a search for the band edges over many further k-points): 3.1 min on 16 vCPUs (AMD EPYC)."]}}